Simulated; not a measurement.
{"formula": "La3ScS6", "space_group": "P2_1/m", "property": "refractive index and optical absorption", "method": {"name": "r²SCAN+rVV10 by independent particles, moved to HSE06's gap, without excitons, local fields, phonons or spin–orbit coupling", "program": "dft", "known_error": "In our tests on 54 crystals with direct gaps over 1.2 eV, it missed the refractive index measured below the gap by 3% on average, while Abbe numbers were about a quarter too high, and absorption near the edge was often only half the measured."}, "notes": ["r²SCAN+rVV10 misplaces the f levels of La, so the transitions from or to them are unreliable.", "The onsets share the error of HSE06's gap. In our tests on 150 semiconductors to which it gave 1 to 4 eV, HSE06 missed the measured gap by 0.3 eV on average, and was up to about 1 eV too narrow in ionic ones.", "The remaining notes are on the crystal's structure and ground state.", "The gap in r²SCAN+rVV10 is typically 20 to 30% too narrow, by our tests."], "caution": "Some of these results are doubtful; see the notes after them.", "structure": {"cell": {"a": 10.96, "b": 4.061, "c": 11.634, "beta": 107.09}, "sites": [["La", "2e", 0.033, 0.25, 0.167], ["La", "2e", 0.4398, 0.25, 0.2925], ["La", "2e", 0.8076, 0.25, 0.4833], ["Sc", "2e", 0.3506, 0.25, 0.9205], ["S", "2e", 0.026, 0.25, 0.3974], ["S", "2e", 0.1322, 0.25, 0.9625], ["S", "2e", 0.3957, 0.25, 0.5518], ["S", "2e", 0.5782, 0.25, 0.9121], ["S", "2e", 0.6946, 0.25, 0.2208], ["S", "2e", 0.7673, 0.25, 0.7278]], "relaxed_in": "r²SCAN+rVV10", "starting_structure": "a guess, made by putting other elements into another crystal's structure, and relaxing or resizing it with learned potentials"}, "values": {"refractive_index_at_long_wavelengths": 2.55, "electronic_permittivity": 6.5, "refractive_index_at_589_nm": 2.76, "refractive_index_at_589_nm_by_polarisation": {"at 42° from c": 2.74, "at 25° from a": 2.76, "along b": 2.76}, "birefringence_at_long_wavelengths": 0.015, "birefringence_at_589_nm": 0.021, "abbe_number": null, "onset_of_direct_absorption_at_1_per_μm_eV": 2.47, "onset_above_band_gap_eV": 0.6, "onset_of_direct_absorption_at_10_per_μm_eV": 3.4, "direct_absorption_at_589_nm_per_μm": 0.048, "efficiency_of_an_ideal_solar_cell_0.5_μm_thick_by_direct_absorption_percent": 10.4}, "ground_state": {"method": "r²SCAN+rVV10", "program": "dft", "energy_above_hull_meV_per_atom": 57, "magnetic_order": "none"}, "notes_on_the_results": {"notes": ["Every transition is moved up by 0.48 eV, which makes the least direct gap 1.87 eV, as in HSE06. That is also its band gap.", "The transition across r²SCAN+rVV10's least direct gap, at Γ, is forbidden or nearly so: its Kane energy 2|p|²/m is under 0.01 eV. The first transition at that point whose mean Kane energy is 1 eV or more lies 1.38 eV higher.", "Direct absorption that is under 1 per μm, but can still matter in a thick piece, begins at the least direct gap of 1.87 eV.", "Some polarisation reaches 1 per μm at 2.32 eV, and at 2.56 eV all of them do, a spread of 0.24 eV. The first polarisation lies at 17° from c and the last at 40° from a, 84° apart. In between, the strongest absorption falls back to 1.8 per μm, at 2.56 eV.", "Up to 9 eV, the mean ε₂, smoothed by 0.1 eV, has a peak of 8.2 at 6.4 eV.", "Light of 589 nm lies above the direct gap, so the index there is the real part of a complex one, which we haven't tested and which can change fast with the wavelength. The mean index rises by 0.1936 from 656 to 486 nm, for an Abbe number of 9.1, which doesn't count, since the crystal absorbs at or near those wavelengths.", "Sunlight (AM1.5G) offers 17.6 mA/cm² above the band gap of 1.87 eV, of which a film 500 nm thick on a mirror, with no reflection at its front, absorbs 7.3. With only the radiative loss of a perfect absorber with that gap, a film's efficiency would be 10.4%.", "The remaining notes are on the crystal's structure and ground state.", "The crystal lies 57 meV per atom above another structure of this formula, one built by analogy with a form of Gd₃ScS₆, in space group Pnnm."]}, "run_times": {"this_property": ["HSE06 single point with band energies (20 atoms, 36 k-points, bands at 3 k-points): 25 s on 32 vCPUs (AMD EPYC).", "r²SCAN+rVV10 single point with independent-particle optics (20 atoms, 40 k-points, 20-point k-mesh for the optics, 253 bands, k·p interpolation between the k-points): 49 s on 16 vCPUs (AMD EPYC).", "r²SCAN+rVV10 single point with independent-particle optics (20 atoms, 40 k-points, 1 k-point for the optics, 112 empty bands): 23 s on 16 vCPUs (AMD EPYC).", "Together these used 33 vCPU-minutes."]}}